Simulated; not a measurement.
{"material": "amorphous La₂O₃", "defect": "interstitial Na", "method": "These results are calculated by density functional theory, in the hybrid HSE06 unless a key names another functional. The film is modelled by 6 periodic cells, with no surface, which were chosen from 9 for a low energy and a wide gap. First the learned potential PET-MAD-S 1.6 quenched them from the melt at about 400 K/ps, with springs to keep hot anions from pairing. r²SCAN then aged each by keeping whichever of over 100 local disturbances lowered it, and r²SCAN+rVV10 relaxed it to zero stress. Plain r²SCAN then relaxed its atoms once more. Each site is a random hollow of a cell. The film only relaxes about the defect, and isn't melted or annealed with it, so an impurity that was there during growth may be bonded otherwise. The search can move the defect by a bond or more, and to another place at each charge. Our plane-wave PAW DFT code relaxed each charge at fixed volume and spin, first in r²SCAN (500 eV) from distorted starts and from the neighbouring charges' structures, and then in HSE06 (450 eV) from the best of those, at Γ. Spin–orbit coupling and zero-point motion are left out. Charged cells have Kumagai and Oba's correction, and vertical levels that of Gake et al., both in our own code, with the film's dielectric constants from perturbation theory in r²SCAN, at Γ in one to three of its cells.", "known_error": "In our tests, mostly on vacancies, H and main-group guests in oxides and nitrides, a site's thermodynamic level in HSE06 moved by 0.05 eV in VASP at the same structures (root mean square), by 0.2 in a cell four times as large, and by 0.2 with 60% more starts, which moved a mean of six sites by 0.1. Most hardly moved, and a few by 1 eV or more. Those starts moved HSE06's vertical levels by 0.4 eV, and formation energies in both HSE06 and r²SCAN by 0.2, apart from two sites in Si₃N₄. Where we compared them, HSE06's gaps of such cells lay from about 1.5 eV under measured ones (SiO₂ and AlN) to about 1 over (Nb₂O₅), so whether a level near an edge is in a real film's gap isn't settled.", "check_against_measurements": "In HSE06, eleven vertical levels in amorphous oxides were 0.9 eV from measured absorption, photoemission and detrapping energies (root mean square), which misses our bar of 0.6, though an absorption also has the attraction that these leave out. The error in a change was 1.2 eV, against 2.1 for predicting none. HSE06's thermodynamic levels in two silicate glasses failed against redox potentials in melts: under 80% of pairs were in order, and changes were worse than predicting none. A melt compensates each charge and these cells don't, and the errors follow the defect's charge, by about 1 eV for each unit.", "definitions": "A level is the Fermi level at which two relaxed charges are equal in energy, whatever barrier lies between them. A vertical level keeps the atoms of its first charge, and has no attraction between electron and hole. Each method's edges are its own highest filled and lowest empty levels of the same cell with nothing added. They can be tail states, and they and the film's own traps can lie on the miscoordinated atoms that a fast quench leaves. U is the level at which a charge gains an electron less that at which it loses one. It is given only at sites where every carrier is on or beside the defect, and the spin on the Na changes in both steps with no bond between anions made or broken, so its mean needn't be the difference of the mean levels. A carrier counts as spread if under about half of it lies in a sphere of 15 atoms' volume. So small a cell can't hold a shallow, hydrogen-like state. A state with no unpaired electron is spin-restricted. Each method has its own state of each charge, which is the lowest that it found, except that one with a spread carrier has to be 0.7 eV lower to count, and one with a carrier trapped elsewhere 0.5 eV. Charges that weren't tried can be lower, as the film itself can trap further carriers. A bond is any contact within 0.45 Å of the covalent radii's sum that no third atom bridges at over 80°. Formation energies have the Fermi level at the method's own valence edge, and exchange atoms with bcc Na. They leave out what the glass itself gained, where undoing the defect shows a gain. If the Na held all the change, its formal valence would be the charge. An atom's spin or share is that in its Voronoi cell.", "charges_tried": ["+1", "0"], "site": "2 of 6", "place_angstrom": [5.91, 1.92, 4.83], "the_host_cells_atoms_by_number_of_bonds_in_r2scan": {"La": {"5": 3, "6": 22, "7": 17}, "O": {"3": 2, "4": 45, "5": 16}}, "structure_before_relaxing_made_from_the_r2scan_host": {"lattice_angstrom": [[12.335, 0.01, 0.877], [-0.002, 11.913, -0.196], [0.878, -0.191, 12.396]], "positions_angstrom": {"La1": [11.72, 5.11, 2.46], "La2": [-0.55, 11.29, 6.89], "La3": [0.9, 1.71, 1.1], "La4": [11.91, 8.24, 10.0], "La5": [2.47, 1.95, 6.88], "La6": [9.35, 4.81, 5.57], "La7": [5.28, 7.83, 4.28], "La8": [2.35, 6.82, 10.93], "La9": [1.89, 8.21, 2.51], "La10": [5.73, 7.85, 12.79], "La11": [8.53, 6.84, 8.87], "La12": [2.26, 8.27, 6.53], "La13": [7.99, 1.18, 5.45], "La14": [11.58, 1.24, 11.37], "La15": [8.39, 9.95, 6.96], "La16": [6.01, 4.24, 5.28], "La17": [12.45, 4.73, 8.74], "La18": [10.78, 10.87, 4.15], "La19": [6.68, 4.96, 1.93], "La20": [8.9, 7.6, 3.57], "La21": [12.09, 2.6, 5.4], "La22": [7.6, 1.67, 12.26], "La23": [9.28, 2.29, 2.24], "La24": [8.81, 10.61, 10.52], "La25": [4.78, 1.64, 3.23], "La26": [5.71, 0.94, 9.25], "La27": [4.99, 11.0, 5.89], "La28": [4.18, 5.23, 8.03], "La29": [11.47, 10.15, 0.89], "La30": [1.86, 11.37, 3.78], "La31": [7.36, 10.86, 2.18], "La32": [6.46, 4.61, 10.71], "La33": [4.02, 11.33, 0.02], "La34": [5.31, 8.68, 8.92], "La35": [8.42, 8.11, 0.33], "La36": [2.36, 10.85, 9.66], "La37": [3.16, 4.82, 1.18], "La38": [2.68, 2.66, 10.33], "La39": [10.42, 4.86, 11.69], "La40": [9.26, 2.66, 8.71], "La41": [11.43, 7.8, 6.16], "La42": [2.6, 4.99, 4.57], "O43": [13.7, 0.99, 9.83], "O44": [10.68, 9.62, 11.58], "O45": [9.04, 0.3, 3.48], "O46": [5.75, 0.48, 1.49], "O47": [4.12, 3.51, 6.28], "O48": [9.9, 0.02, 6.37], "O49": [3.83, 12.54, 10.68], "O50": [4.22, 10.81, 8.15], "O51": [10.41, 9.34, 8.23], "O52": [6.82, 8.51, 2.63], "O53": [7.16, 2.91, 3.63], "O54": [9.44, 6.22, 1.58], "O55": [1.07, 9.84, 7.94], "O56": [4.53, 5.93, 11.65], "O57": [6.68, -0.18, 10.95], "O58": [13.6, 3.72, 6.82], "O59": [6.92, 11.98, 7.09], "O60": [12.28, 0.83, 3.84], "O61": [8.77, 4.7, 9.81], "O62": [4.46, 9.42, 14.0], "O63": [2.85, 0.79, 2.04], "O64": [1.49, 7.08, 4.57], "O65": [8.97, 3.46, 13.06], "O66": [13.6, 8.9, 11.7], "O67": [9.36, 6.72, 6.78], "O68": [0.82, 0.82, 5.74], "O69": [2.44, 3.52, 12.39], "O70": [7.61, 9.08, 9.07], "O71": [3.99, 6.8, 2.36], "O72": [4.2, 6.32, 5.82], "O73": [7.81, 3.28, 6.62], "O74": [9.55, 9.46, 2.18], "O75": [2.21, 4.11, 8.59], "O76": [9.97, 7.04, 10.69], "O77": [10.15, 0.45, 9.63], "O78": [0.04, 12.14, -0.8], "O79": [4.74, 3.26, 9.47], "O80": [6.17, 6.3, 8.95], "O81": [8.75, 0.69, 0.34], "O82": [6.63, 6.41, 0.06], "O83": [4.5, 4.07, 3.35], "O84": [7.11, 6.02, 4.21], "O85": [11.06, 3.02, 0.91], "O86": [7.36, 2.37, 10.06], "O87": [0.24, 6.95, 7.19], "O88": [5.2, 3.7, 0.49], "O89": [6.73, 9.67, 0.01], "O90": [1.15, 6.62, 0.94], "O91": [3.41, 9.48, 4.81], "O92": [10.41, 3.51, 3.92], "O93": [3.61, 9.33, -1.38], "O94": [6.29, -0.03, 4.3], "O95": [11.18, 3.22, 10.17], "O96": [3.25, 7.37, 8.6], "O97": [12.62, 5.98, 11.01], "O98": [12.51, -1.95, 6.03], "O99": [9.59, 9.13, 5.15], "O100": [1.11, 3.88, 2.87], "O101": [6.24, 9.04, 6.2], "O102": [10.73, 3.74, 7.1], "O103": [12.7, 9.93, 2.89], "O104": [10.87, 6.38, 4.28], "O105": [3.54, 0.73, 5.07], "Na106": [5.91, 1.92, 4.83]}}, "gap_in_hse06_ev": 4.82, "gap_in_r2scan_ev": 3.8, "levels": [{"charges": "+1/0", "above_valence_edge_in_hse06_ev": 4.05, "below_conduction_edge_in_hse06_ev": 0.77, "above_valence_edge_in_r2scan_ev": 3.36, "notes_on_hse06": ["Here the spin changes on the atoms beside the Na, and hardly on the Na itself."]}], "states_in_hse06": [{"charge": "+1", "unpaired_electrons": 0, "lowest_of_the_charges_tried_at_fermi_levels": "below 4.05 eV", "formation_energy_in_r2scan_ev": -2.27, "correction_included_in_hse06_ev": 0.13, "bonds_of_the_added_Na": "O at 2.13, O at 2.26, O at 2.29, O at 2.32 Å", "unpaired_electrons_tried_in_either_method": [0], "starts": {"HSE06": 2, "r²SCAN": 11}, "largest_force_ev_per_angstrom": 0.018, "relaxed_positions_of_atoms_that_moved_over_0.15_angstrom": {"La16": [5.88, 4.23, 5.08], "La19": [6.91, 4.98, 1.87], "La26": [5.71, 0.73, 9.31], "La40": [9.42, 2.62, 8.76], "La42": [2.44, 5.15, 4.43], "O47": [4.59, 3.24, 6.7], "O53": [7.11, 2.91, 3.46], "O54": [9.27, 6.17, 1.59], "O64": [1.42, 7.22, 4.54], "O72": [4.25, 6.09, 5.72], "O79": [4.79, 3.38, 9.64], "O83": [4.25, 3.93, 3.41], "O86": [7.38, 2.3, 9.92], "Na106": [6.42, 3.33, 8.08]}}, {"charge": "0", "unpaired_electrons": 1, "carriers": "on or beside the defect", "lowest_of_the_charges_tried_at_fermi_levels": "above 4.05 eV", "formation_energy_in_r2scan_ev": 1.09, "bonds_of_the_added_Na": "O at 2.22, O at 2.26, O at 2.35, O at 2.40, La at 2.90 Å", "atoms_with_most_spin": [{"atom": "La5", "spin": 0.21, "from_the_added_atom_angstrom": 3.8, "bonds": "O at 2.33, O at 2.38, O at 2.40, O at 2.42, O at 2.64, O at 2.64 Å"}, {"atom": "La26", "spin": 0.2, "from_the_added_atom_angstrom": 2.9, "bonds": "O at 2.17, O at 2.39, O at 2.44, O at 2.45, O at 2.51, Na at 2.90 Å"}, {"atom": "Na106", "spin": 0.12}], "unpaired_electrons_tried_in_either_method": [1], "starts": {"HSE06": 1, "r²SCAN": 20}, "largest_force_ev_per_angstrom": 0.031, "relaxed_positions_of_atoms_that_moved_over_0.15_angstrom": {"La10": [5.8, 7.85, 12.93], "La16": [5.92, 4.31, 5.09], "La19": [6.87, 5.0, 1.86], "La26": [5.81, 0.29, 9.33], "La34": [5.27, 8.52, 9.2], "La38": [2.94, 2.54, 10.22], "La42": [2.49, 5.09, 4.49], "O47": [4.31, 3.5, 6.45], "O49": [3.92, 12.34, 10.67], "O50": [4.31, 10.42, 8.2], "O54": [9.3, 6.15, 1.65], "O56": [4.57, 6.05, 11.75], "O57": [6.8, -0.31, 11.17], "O62": [4.52, 9.43, 14.18], "O69": [2.66, 3.34, 12.29], "O79": [4.77, 3.69, 9.58], "O83": [4.32, 4.02, 3.37], "O86": [7.25, 2.2, 9.89], "O93": [3.67, 9.3, -1.16], "O101": [6.45, 9.17, 5.79], "Na106": [6.02, 2.81, 7.91]}}]}